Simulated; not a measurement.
{"formula": "Ti2VGaC", "space_group": "P4/mmm", "property": "orbital make-up of the electronic states", "method": {"name": "r²SCAN, with Löwdin's projections of the states", "program": "our DFT code", "known_error": "In our tests on 61 crystals, our DFT code and VASP agreed within 0.05 eV on a centre and 1 point on a share nine times in ten, but another choice of orbitals often changes a share by 10 to 60% of itself, and typically moves a centre by 0.1 eV, or by 0.3 for an early metal's d and 0.7 for a metal's p."}, "notes": ["Our DFT code projects the states on free atoms' orbitals, made orthogonal by Löwdin's method, and our own script averages over energy, so counts and shares are approximate.", "A shell's centre is the mean energy of the middle 80% of its filled states, over all its element's atoms, and its marks are the means around their 10% and 90% points. Its count includes its share of the bonds, so a formally empty shell has one too.", "Energies are from the Fermi level, and states are counted down to −17 eV. A shell may have gaps between its marks, so its centre is a mean and needn't be a level. Weight in a distant band can pull a mark far out, and the centre too.", "Densities of states are of both spins, and are converged to about 5%, except beside narrow peaks and in dips. Those at the Fermi level are averaged over about 0.1 eV, so beside a steep edge they take in its tail.", "The rest of the states lies in shells that aren't named, such as most elements' outer s, or in no orbital, as between the atoms. Most metals' empty p shells aren't projected on, so their neighbours' counts and shares take in part of that weight.", "The remaining notes are on the crystal's structure and ground state.", "r²SCAN can give a metal moments that are too large, or that the real one lacks, and can choose the wrong order."], "values": {"filled_shells": {"Ti 3d": {"electrons_per_atom": 2.9, "centre_eV": -2.33, "lower_mark_eV": -6.2, "upper_mark_eV": -0.4}, "V 3d": {"electrons_per_atom": 3.8, "centre_eV": -2.05, "lower_mark_eV": -5.4, "upper_mark_eV": -0.5}, "Ga 4s": {"electrons_per_atom": 1.2, "centre_eV": -7.16, "lower_mark_eV": -7.9, "upper_mark_eV": -5.0}, "Ga 4p": {"electrons_per_atom": 2.7, "centre_eV": -2.64, "lower_mark_eV": -5.1, "upper_mark_eV": -1.8}, "C 2p": {"electrons_per_atom": 3.4, "centre_eV": -4.09, "lower_mark_eV": -5.6, "upper_mark_eV": -2.6}}, "states_at_the_fermi_level_per_eV_per_atom": 0.26, "mean_states_per_eV_per_atom_in_ranges_from_the_fermi_level": {"−1.5 to 0 eV": 0.51, "−0.3 to 0 eV": 0.34, "0 to 0.3 eV": 0.45, "0 to 1.5 eV": 0.97}, "shares_at_the_fermi_level_percent": {"Ti 3d": 71, "V 3d": 20, "Ga 4p": 3, "C 2p": 1, "the rest": 5}, "states_at_the_fermi_level_per_eV_per_atom_of_its_element": {"Ti 3d": 0.47, "V 3d": 0.26, "Ga 4s": 0.002, "Ga 4p": 0.037, "C 2p": 0.015}}, "structure": {"cell": {"a": 4.165, "c": 3.963}, "sites": [["Ti", "2e", 0, 0.5, 0.5], ["V", "1a", 0, 0, 0], ["Ga", "1c", 0.5, 0.5, 0], ["C", "1b", 0, 0, 0.5]], "relaxed_in": "r²SCAN", "starting_structure": "a calculated one from the Alexandria database"}, "ground_state": {"method": "r²SCAN", "program": "our DFT code", "energy_above_hull_meV_per_atom": 70, "magnetic_order": "antiferromagnetic"}, "notes_on_the_results": {"notes": ["Within 1.5 eV of the Fermi level the density of states, per eV and atom and averaged over about 0.1 eV, is highest (1.44) at the upper end of that range. Within 1.5 eV of the Fermi level it is lowest (0.23) at −0.05 eV."]}, "run_times": {"this_property": ["Our DFT code, r²SCAN single point with density of states (10 atoms, 405 k-points, 2,304-point k-mesh for the density of states, spin-polarised): 36 s on 16 vCPUs (Intel Xeon)."]}}